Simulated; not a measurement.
{"formula": "SrZn2Bi2", "space_group": "Fmmm", "property": "optical response and colour of a metal", "method": {"name": "r²SCAN+rVV10", "program": "dft", "known_error": "In our tests on 21 metals, its reflectance near 633 nm missed the measured one by 4 percentage points in the median, but by 19 to 28 in copper, TiN and AuAl₂, and in an earlier test by 38 in VN."}, "notes": ["The spectrum is that of independent particles, without local fields or spin–orbit coupling. The free electrons' damping isn't calculated, but taken as 0.1 eV. The transitions between bands are smeared by 0.1 eV, and their lifetimes, which would smooth peaks and dips, are left out.", "A reflectance is a flat surface's at normal incidence, and the colour is that of its mirror reflection in daylight. They and ε are means over polarisations. The film is free-standing and has that mean ε, and the sunlight is AM1.5G. The sphere is far smaller than the wavelength, and a value for a range is a mean over photon energy. The dip is the lowest clear local minimum from 390 to 750 nm, and its place is only rough.", "The lowest plasmon is taken as the first energy at which ε₁ rises through zero with an ε₂ under 2, or under 5 if that zero is sharp. The strongest peak of energy loss can lie far higher. Over 8 eV ε₁ often grazes zero, so the plasmon can be many eV wide, and another zero could have counted. Its energy hasn't been tested against measurement."], "caution": "The crystal's structure or ground state is in some doubt; see the notes after the results.", "structure": {"cell": {"a": 7.045, "b": 7.109, "c": 10.717}, "sites": [["Sr", "4a", 0, 0, 0], ["Zn", "8i", 0, 0, 0.3892], ["Bi", "8f", 0.25, 0.25, 0.25]], "relaxed_in": "r²SCAN+rVV10", "starting_structure": "a calculated one from the Alexandria database"}, "values": {"unscreened_plasma_energy_of_free_electrons_eV": 6.02, "least_unscreened_plasma_energy_over_polarisations_eV": 1.45, "polarisation_of_plasmon_and_onset": "along a", "lowest_plasmon_eV": 11.79, "interband_onset_eV": null, "reflectance_percent": {"450 nm": 57, "550 nm": 55, "633 nm": 51, "650 nm": 51}, "permittivity_at_633_nm": {"ε1": 6.6, "ε2": 19}, "dip_in_reflectance": {"wavelength_nm": 660, "reflectance_percent": 50}, "interband_ε2": {"0.5 eV": 15, "0.75 eV": 16, "1 eV": 14, "1.25 eV": 8.6, "1.5 eV": 10, "2 eV": 19, "3 eV": 15, "5 eV": 5.4}, "colour_CIELAB": {"L*": 79, "a*": -2, "b*": -2, "C*": 2}, "sunlight_absorbed_by_an_opaque_piece_percent": 39, "daylight_through_a_10_nm_film_percent": 22, "width_of_hyperbolic_range_eV": 1.13, "absorption_of_a_small_sphere_in_water_um2_per_um3": {"400 to 700 nm": 14, "700 to 1350 nm": 4.4}, "mean_interband_ε2_from_800_to_2500_nm": 12}, "ground_state": {"method": "r²SCAN+rVV10", "program": "dft", "energy_above_hull_meV_per_atom": 118, "magnetic_order": "none"}, "notes_on_the_results": {"notes": ["The free electrons' plasma energy is 6.02 eV (7.3 along a, 7.3 along b and 1.4 along c). The plasmon is given for light polarised along a, where the crystal conducts best. With the transitions between bands, the lowest plasmon lies at 11.79 eV, where that polarisation's ε₁ rises through zero and ε₂, with the free electrons' part, is 0.47.", "Up to 8 eV, the mean ε₂ of the transitions between bands has a local peak of 21 at 2.2 eV. For light polarised along a, the ε₂ of the transitions between bands is already over 1 at 0.3 eV, the lowest energy that is looked at, so no onset is given. A clear window, in which it stays under 1 just above the plasmon, is looked for only where the plasmon lies under 5 eV.", "At 633 nm, by axis, ε is −0.57 + 16i along a, −1.0 + 16i along b and 21 + 25i along c. Depending on the polarisation, it reflects 50% along a, 51% along b and 53% along c, a contrast of 2 points by the unrounded values.", "Between 0.5 and 5 eV, a small sphere of it in water absorbs with its most prominent peak at 1.81 eV, where its cross-section for each volume is 12 μm² per μm³ and ε is −4.0 + 12i for the polarisation that absorbs most. By 5 eV that cross-section has risen further, to 86. The sphere's plasmon needs ε₁ near −3.5 and a small ε₂.", "From 0.41 eV to 1.54 eV the crystal is hyperbolic: ε₁ is negative for one polarisation and positive for another, and in both larger in size than ε₂. The loss matters least at 0.84 eV, where ε is −63 + 27i along a, −65 + 26i along b and 16 + 6.1i along c. Its lower end is set by the positive ε₁, and just beyond it ε is 9.0 + 9.7i along c. Its upper end is set by the negative ε₁, and just beyond it ε is −13 + 13i along a.", "The remaining notes are on the crystal's structure and ground state.", "The crystal's structure is within 0.1 Å of space group I4/mmm.", "Another structure of this formula, one built by analogy with a form of SrZn₂Sb₂, in space group P-3m1, lies 61 meV per atom below the crystal."]}, "run_times": {"this_property": ["r²SCAN+rVV10 single point with independent-particle optics (5 atoms, 432 k-points, 76 bands, k·p interpolation between the k-points): 70 s on 4 vCPUs (Intel Xeon)."]}}